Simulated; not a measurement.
{"formula": "FePS", "space_group": "P2_1/c", "property": "band gap under pressure", "method": {"name": "r²SCAN, from cells of slightly less and more volume with the shape and atoms relaxed, at 0 K", "program": "dft", "known_error": "In our tests of r²SCAN on nine mostly stiff crystals without moments, the gap's dE/d ln V was on average 1.0 eV from the measured one and its dE/dP 7 meV per GPa, though a soft crystal's error per GPa can be many times that."}, "caution": "The crystal's structure or ground state is in some doubt; see the notes after the results.", "structure": {"cell": {"a": 5.5, "b": 5.489, "c": 5.544, "beta": 111.11}, "sites": [["Fe", "4e", 0.2235, 0.0008, 0.2075], ["P", "4e", 0.3524, 0.6264, 0.1266], ["S", "4e", 0.1596, 0.1255, 0.8162]], "relaxed_in": "r²SCAN", "starting_structure": "a calculated one from the Materials Project"}, "values": {"gap_slope_with_pressure_meV_per_GPa": 9.3, "gap_slope_with_log_volume_eV": -1.57, "least_direct_gap_slope_with_log_volume_eV": -2.37, "hydrostatic_bulk_modulus_GPa": 169}, "ground_state": {"method": "r²SCAN", "program": "dft", "energy_above_hull_meV_per_atom": 37, "band_gap_eV": 0.67, "magnetic_order": "none"}, "notes_on_the_results": {"notes": ["With 2% less and more volume (steps of 0.02 in ln V), and the shape and atoms relaxed, the pressure changes by +3.55 and −3.23 GPa, which is a bulk modulus of 169 GPa. Each 1% of volume changes a by 0.34%, b by 0.31% and c by 0.32%, and the angles too.", "The r²SCAN gap changes by +31 meV when squeezed and by −32 meV when stretched, so dE/d ln V is −1.57 eV and dE/dP is 9.3 meV per GPa.", "The least direct gap changes by +43 meV when squeezed and by −51 meV when stretched, so its dE/d ln V is −2.37 eV and its dE/dP is 14.0 meV per GPa.", "The remaining notes are on the crystal's structure and ground state.", "The crystal lies 37 meV per atom above another structure of this formula, one from our own calculations in space group P2_1/c too but with its atoms arranged differently.", "At its size, the gap in r²SCAN is typically 20 to 40% too narrow, by our tests, and can be under half the real one."]}, "run_times": {"this_property": ["r²SCAN relaxation in a fixed cell, 7 runs (12 atoms, 240 k-points): from 9 s (2 steps) to 15 s (5 steps) on 16 vCPUs (AMD EPYC), summing to 84 s.", "r²SCAN single point with band energies, 3 runs (12 atoms, 150 k-points, bands at 48 k-points): 15 to 16 s each on 4 vCPUs (AMD EPYC), summing to 46 s.", "Together these used 25 vCPU-minutes."]}}